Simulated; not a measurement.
{"formula": "La4CoCu3", "space_group": "Pmm2", "property": "magnetic moments under pressure", "method": {"name": "r²SCAN, from cells of slightly less and more volume with the shape and atoms relaxed, at 0 K", "program": "dft", "known_error": "In our tests of r²SCAN on three strongly magnetic metals, the net moment's fall with pressure was within 12% of the measured one in two of them, but three times too small in YFe₂, and in 29 crystals whose d ln m/d ln V was 1 or more, another meta-GGA found no magnetic order in half, and typically differed by a factor of two in the rest."}, "notes": ["The remaining notes are on the crystal's structure and ground state.", "r²SCAN puts the magnetic metals Cr, Fe and Co too low in energy beside many of their compounds, so one that has been made can seem unstable, most of all where that element is among its competing phases.", "r²SCAN can give a metal moments that are too large, or that the real one lacks, and can choose the wrong order."], "caution": "Some of these results are doubtful; see the notes after them.", "structure": {"cell": {"a": 3.929, "b": 4.6, "c": 10.832}, "sites": [["La", "1a", 0, 0, 0], ["La", "1b", 0, 0.5, 0.29], ["La", "1c", 0.5, 0, 0.5214], ["La", "1d", 0.5, 0.5, 0.7904], ["Co", "1a", 0, 0, 0.7297], ["Cu", "1b", 0, 0.5, 0.5874], ["Cu", "1c", 0.5, 0, 0.2098], ["Cu", "1d", 0.5, 0.5, 0.0859]], "relaxed_in": "r²SCAN", "starting_structure": "a calculated one from the Alexandria database"}, "values": {"log_moment_slope_with_log_volume": 1.95, "hydrostatic_bulk_modulus_GPa": 47.6}, "ground_state": {"method": "r²SCAN", "program": "dft", "energy_above_hull_meV_per_atom": 55, "magnetic_order": "ferrimagnetic"}, "notes_on_the_results": {"notes": ["With 2% less and more volume (steps of 0.02 in ln V), and the shape and atoms relaxed, in the same magnetic order, the pressure changes by +0.99 and −0.92 GPa, which is a bulk modulus of 47.6 GPa. Each 1% of volume changes a by 0.29%, b by 0.21% and c by 0.50%.", "The integral of the spin density's size, which is 0.36 μB per atom, changes by −4.13% when squeezed and by +3.66% when stretched, so d ln m/d ln V is 1.95. The net moment changes by −0.005 and −0.677 μB per formula unit.", "Its elastic constants didn't settle whether the structure is mechanically stable, and these results are for it with its symmetry kept.", "The remaining notes are on the crystal's structure and ground state.", "Against the structure on which the magnetic orders were first compared, the lowest one's relaxation shifts atoms by up to 0.07 Å."]}, "run_times": {"this_property": ["r²SCAN relaxation in a fixed cell, 6 runs (16 atoms, 216 k-points, spin-polarised): from 4.5 min (3 steps) to 15 min (7 steps) on 16 vCPUs (AMD EPYC), summing to 41 min."]}}